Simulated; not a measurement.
{"formula": "Rb2CdCl4", "space_group": "I4/mmm", "property": "point defect", "of": {"defect": "O on Cl's site", "site": ["Cl", "4c", 0, 0.5, 0]}, "method": {"name": "r²SCAN+rVV10 supercell at one k-point, searched from several starting structures in PBEsol, corrected for its size, and set against HSE06's band edges", "program": "VASP 6.6.1, with our DFT code for the band edges and the permittivity, and pydefect 0.10.1 for the correction", "known_error": "Twenty-four acceptors' levels were 0.26 eV from measured ones on average, and mostly too deep; formation energies were 0.5 eV off for Schottky and Frenkel pairs, nearly all in halides, and a like calculation of neutral oxygen vacancies was 0.8 eV off."}, "notes": ["Charges from +3 to −1 were calculated, in a supercell of 56 atoms whose images lie 10.3 Å apart. There, at one mean-value k-point, away from Γ, VASP relaxed 19 defect structures with PBEsol, and then, with r²SCAN+rVV10, the best at each charge that the defect held. A relaxation stops, often at its first step in the second functional, once it is predicted to gain under 4 meV more in the first or 8 meV in the second, and that gain is counted. One that runs out of steps may have up to 50 meV left. The size correction (after Kumagai and Oba) uses a static permittivity of 5.1 to 11.2 by axis. Of two sites it is on the one that is lowest at a charge of −1, by 0.95 eV in PBEsol. Its other charges were started only there, and on another site its levels may differ.", "The remaining notes are on the crystal's structure and ground state.", "The gap of a halide in r²SCAN+rVV10 is typically 25 to 35% too narrow, by our tests."], "caution": "Some of these results are doubtful; see the notes after them.", "values": {"stable_charges": null, "transition_levels": null, "formation_energy_with_fermi_level_at_valence_band_top_eV": null, "formation_energy_with_fermi_level_in_mid_gap_eV": null}, "structure": {"cell": {"a": 5.17, "c": 16.116}, "sites": [["Rb", "4e", 0, 0, 0.3605], ["Cd", "2a", 0, 0, 0], ["Cl", "4c", 0, 0.5, 0], ["Cl", "4e", 0, 0, 0.1613]], "relaxed_in": "r²SCAN+rVV10", "starting_structure": "a calculated one from the Materials Project"}, "ground_state": {"method": "r²SCAN+rVV10", "program": "our DFT code", "energy_above_hull_meV_per_atom": 16, "magnetic_order": "none"}, "notes_on_the_results": {"notes": ["The band edges are HSE06's, by our DFT code, 4.6 eV apart. Aligned by the mean electrostatic potential, HSE06's valence-band top lies 0.51 eV below r²SCAN+rVV10's, and its conduction-band bottom 0.24 eV above r²SCAN+rVV10's, whose gap is 3.83 eV with the supercell's settings. Unless it is said below, a deep level stays put while those edges move, so its depth changes by that edge's shift.", "The defect's levels aren't settled, since at a charge of +3 a run didn't finish or didn't settle.", "The study goes on without counting those runs of the defect, so none of the numbers below is settled. That leaves no calculated state at a charge of +3, though one there may be stable. It may lie far lower, so any formation energy below may be far too high, and any charge beyond those that were calculated is a guess. As the Fermi level rises through the gap, the defect's charge goes from +1 to 0, then −1. (+1/0) lies 0.97 eV above the valence-band top and 3.61 eV below the conduction-band bottom. (0/−1) lies 2.34 eV above the valence-band top and 2.24 eV below the conduction-band bottom. A missing state could only deepen the acceptor level.", "At a charge of −1, it has 2 Cd at 2.10 Å and 3 Rb at 2.90 to 3.60 Å, where Cl had 2 Cd at 2.59 Å and 4 Rb at 3.43 Å (of which 1 Rb is now 3.69 Å away), and lies 0.4 Å off the site. At a charge of 0, with one unpaired electron and 94% of the atoms' spin on one O, it has 2 Cd at 2.31 Å and 4 Rb at 3.37 to 3.53 Å, where Cl had 2 Cd at 2.59 Å and 4 Rb at 3.43 Å. At a charge of +1, it has 1 Cl at 1.68 Å, 1 Cd at 2.21 Å and 2 Rb at 2.85 Å, where Cl had 2 Cd at 2.59 Å and 4 Rb at 3.43 Å (of which 2 Rb are now 5.79 Å away and 1 Cd is now 4.53 Å away), and lies 2.4 Å off the site, and one Cl atom has moved 1.0 Å towards the defect's site.", "Formation energy, not settled: 1.80 eV with the Fermi level in mid-gap (0.83 eV at the valence-band top and −0.44 eV at the conduction-band bottom), under the conditions of growth that favour the defect most, with chemical potentials, counted from the elements at 0 K, of −1.10 eV for O and −1.50 eV for Cl, in equilibrium with O₂ gas at 1000 K and 1 bar, solid Rb₄CdCl₆ from the Materials Project, solid RbCdCl₃ from the Materials Project and solid CdO from the Materials Project. Where the energy is below zero, the defect would form until it had moved the Fermi level. These energies put the crystal 16 meV per atom above its competing phases of other formulas, which is within the functional's error, so it is taken as level with them, which narrows the chemical potentials' range or fixes them.", "At a charge of −1 the defect can capture a hole from the valence-band top, which frees 2.34 eV. Its luminescence isn't settled, since its levels aren't, so these numbers are only for information. The atoms then move, by 7.4 amu^½ Å in mass-weighted distance, and give 1.35 eV to phonons, so the emission peaks at 0.98 eV. Of that relaxation, 0.44 eV is the correction for the cell's size, mostly for the ions' polarisation beyond it. The motion and its forces are only those within the cell. By the forces that set off that motion, the phonons' mean energy is 19 meV, and so the Huang–Rhys factor is 73. That makes the band 0.37 eV wide at half its height in the cold, and 0.64 eV at 300 K. The two states' parabolas cross 0.18 eV up, which is the classical barrier to capture without light. Any error in HSE06's gap passes into these energies.", "At a charge of +1 it has moved so far that it is really an interstitial beside a vacancy. Only the nearest neighbours are listed, so longer bonds may be left out.", "The remaining notes are on the crystal's structure and ground state.", "Learned potentials relaxed some other structures of this formula and put them higher, and DFT didn't calculate them, so one may still be lower."]}, "run_times": {"this_property": ["Our DFT code, r²SCAN single point, 2 runs (7 atoms): 6 s (75 k-points) and 11 s (200 k-points) on 4 vCPUs (AMD EPYC).", "Our DFT code, r²SCAN single point with band energies, 2 runs (7 atoms, 75 k-points): 8 s (bands at 14 k-points) and 11 s (bands at 50 k-points) on 4 vCPUs (AMD EPYC).", "Our DFT code, HSE06 single point with band energies (7 atoms, 32 k-points, bands at 2 k-points): 21 s on 16 vCPUs (AMD EPYC).", "Our DFT code, r²SCAN single point with band energies (7 atoms, 147 k-points, bands at 4 k-points): 11 s on 4 vCPUs (AMD EPYC).", "Our DFT code, r²SCAN DFPT Γ-point phonons, permittivity and Born charges with their ground state (7 atoms, 75 k-points, further k-points of its own for the field's response): 26 s on 16 vCPUs (AMD EPYC).", "pydefect, finite-size charge corrections, 20 runs: 2 to 3 s each on 4 vCPUs (AMD EPYC), summing to 43 s.", "Its runs, timed or not, include those on the perfect crystal, and any on an element, but not those behind its hull of competing phases."]}}